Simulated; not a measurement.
{"formula": "In2AsP", "space_group": "I-42d", "property": "point defect", "of": {"defect": "As on P's site"}, "method": {"name": "DD-RSH-CAM supercell at one k-point, with the atoms held where r²SCAN+rVV10 left them after a search in PBEsol, and corrected for its size", "program": "VASP 6.6.1, with our DFT code for the band gap and the permittivities, and pydefect 0.10.1 for the correction", "known_error": "This sort of defect wasn't checked systematically, but donors' levels deeper than 0.1 eV were 0.4 eV from measured ones on average, and anion vacancies' 0.2 eV."}, "notes": ["Charges from +2 to −2 were calculated, in a supercell of 48 atoms whose images lie 11.2 Å apart. There, at one mean-value k-point, away from Γ, VASP relaxed 13 defect structures with PBEsol, and then, with r²SCAN+rVV10, the best at each charge that the defect held. A relaxation stops, often at its first step in the second functional, once it is predicted to gain under 4 meV more in the first or 8 meV in the second, and that gain is counted. One that runs out of steps may have up to 50 meV left. The size correction (after Kumagai and Oba) uses a static permittivity of 13.9.", "An electron that might trap itself beside it wasn't sought. Only the nearest neighbours are listed, so longer bonds may be left out."], "caution": "The crystal's structure or ground state is in some doubt; see the notes after the results.", "values": {"host_band_gap_eV": 0.97, "stable_charges": [0], "transition_levels": []}, "structure": {"cell": {"a": 5.984, "c": 11.958}, "sites": [["In", "8d", 0.2606, 0.25, 0.125], ["As", "4a", 0, 0, 0], ["P", "4b", 0, 0, 0.5]], "relaxed_in": "r²SCAN+rVV10", "starting_structure": "a calculated one from the Alexandria database"}, "ground_state": {"method": "r²SCAN+rVV10", "program": "our DFT code", "energy_above_hull_meV_per_atom": 2, "magnetic_order": "none"}, "notes_on_the_results": {"notes": ["VASP then ran DD-RSH-CAM on one of the defect's structures and on the perfect cell, with the atoms held. Those are the states that were stable in r²SCAN or might become so, and the hybrid hasn't tested any other charge. The valence-band top is the perfect cell's highest level, moved by r²SCAN's step from its k-point to the true top, and the gap of 1.0 eV is DD-RSH-CAM's by our DFT code. DD-RSH-CAM's share of exact exchange falls from 100% at short range to 9% at long range, which is the inverse of the crystal's electronic permittivity, and is half way between at 0.4 Å.", "The defect is neutral at every Fermi level, with no level found in the gap. No positive state was found to be stable in the gap. No negative state was found to be stable in the gap.", "Counting from the valence-band top, the study from r²SCAN+rVV10's energies, in HSE06's gap of 0.9 eV, has no level in the gap.", "At a charge of 0, it has 4 In at 2.61 Å, where P had 4 In at 2.55 Å.", "The remaining notes are on the crystal's structure and ground state.", "At its size, the gap in r²SCAN+rVV10 is typically 20 to 40% too narrow, by our tests, and can be under half the real one."]}, "run_times": {"this_property": ["Our DFT code, r²SCAN DFPT permittivity and Born charges with their ground state (8 atoms, 200 k-points, further k-points of its own for the field's response): 31 s on 16 vCPUs (AMD EPYC).", "Our DFT code, RPA@r²SCAN dielectric matrix at one q-point with its ground state (8 atoms, 4 k-points, 893 empty bands, 150 eV screening cutoff): 21 s on 16 vCPUs (AMD EPYC).", "Our DFT code, DD-RSH-CAM single point (8 atoms, 75 k-points): 63 s on 16 vCPUs (Intel Xeon).", "Our DFT code, r²SCAN single point, 2 runs (8 atoms): 8 s (75 k-points) and 11 s (200 k-points) on 4 vCPUs (AMD EPYC).", "Our DFT code, r²SCAN single point with band energies, 3 runs (8 atoms): from 8 s (147 k-points, bands at 3 k-points) to 22 s (147 k-points, bands at 70 k-points) on 4 vCPUs (AMD EPYC), summing to 42 s.", "Our DFT code, HSE06 single point (8 atoms, 75 k-points): 27 s on 16 vCPUs (AMD EPYC).", "Our DFT code, r²SCAN DFPT Γ-point phonons, permittivity and Born charges with their ground state (8 atoms, 200 k-points, further k-points of its own for the field's response): 44 s on 16 vCPUs (AMD EPYC).", "pydefect, finite-size charge corrections, 12 runs: 2 to 3 s each on 4 vCPUs, summing to 27 s.", "Its runs, timed or not, include those on the perfect crystal, and the semilocal search for the defect's structures."]}}